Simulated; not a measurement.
{"formula": "CsFeF4", "space_group": "Pmma", "property": "Bader charges", "method": {"name": "r²SCAN+U (U = 2.5 eV on Fe), with Bader's analysis of the density", "program": "our DFT code", "known_error": "In our tests on over 100 crystals, our DFT code's and VASP's mean charges of an element differed by 0.01 e in the median, and by about 0.3 e at most, in perchlorates, where our DFT code's match a calculation with all the electrons."}, "notes": ["A Bader charge is not an oxidation state: in a salt it's usually smaller, and in an alloy it also counts how the atoms share the space.", "Our own script averages the atoms' charges, and gives any maximum of the density on a bond between two like atoms of a non-metal or metalloid to those atoms.", "The remaining notes are on the crystal's structure and ground state.", "In our tests on five chlorides and bromides, the gap in r²SCAN with a U was up to 1.5 eV too narrow. We have tested no fluoride, whose gap may be several eV too narrow.", "r²SCAN+U can choose the wrong magnetic order, or give one to a crystal that really has none."], "values": {"mean_charges_e": {"Cs": 0.93, "Fe": 2.15, "F": -0.77}, "mean_basin_volumes_Å3": {"Cs": 33.0, "Fe": 7.2, "F": 14.9}}, "structure": {"cell": {"a": 7.799, "b": 3.939, "c": 6.527}, "sites": [["Cs", "2e", 0.25, 0, 0.4619], ["Fe", "2b", 0, 0.5, 0], ["F", "2a", 0, 0, 0], ["F", "2f", 0.25, 0.5, 0.0527], ["F", "4j", 0.0335, 0.5, 0.7148]], "relaxed_in": "r²SCAN+U (U = 2.5 eV on Fe)", "starting_structure": "a calculated one from the Materials Cloud three-dimensional crystals database, as copied in the data set Massive Atomic Diversity"}, "ground_state": {"method": "r²SCAN+U", "program": "our DFT code", "energy_above_hull_meV_per_atom": 0, "magnetic_order": "antiferromagnetic"}, "notes_on_the_results": {"notes": ["The remaining notes are on the crystal's structure and ground state.", "The crystal's relaxation began in space group Pbcm with 24 atoms in the primitive cell, and ended within 0.03 Å of the higher symmetry of space group Pmma."]}, "run_times": {"this_property": ["Our DFT code, r²SCAN+U single point with Bader charges (48 atoms, 75 k-points, spin-polarised): 63 s on 16 vCPUs (AMD EPYC)."]}}